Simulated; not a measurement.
{"formula": "C11H12N2OS", "space_group": "P-1", "property": "Bader charges", "method": {"name": "r²SCAN+rVV10, with Bader's analysis of the density", "program": "our DFT code", "known_error": "In our tests on over 100 crystals, our DFT code's and VASP's mean charges of an element differed by 0.01 e in the median, and by about 0.3 e at most, in perchlorates, where our DFT code's match a calculation with all the electrons."}, "notes": ["Sites are numbered by element in the order of the structure's list, and are given only where an element's atoms differ by 0.05 e or more.", "A Bader charge is not an oxidation state: in a salt it's usually smaller, and in an alloy it also counts how the atoms share the space.", "Our own script averages the atoms' charges, and gives any maximum of the density on a bond between two like atoms of a non-metal or metalloid to those atoms.", "The remaining notes are on the crystal's structure and ground state.", "In a crystal of molecules, the gap in r²SCAN+rVV10 was typically 35 to 45% narrower than by G₀W₀ in our tests."], "structure": {"cell": {"a": 5.234, "b": 7.291, "c": 13.442, "alpha": 93.12, "beta": 90.41, "gamma": 106.83}, "sites": [["C", "2i", 0.0525, 0.3512, 0.3073], ["C", "2i", 0.0682, 0.6464, 0.8654], ["C", "2i", 0.0728, 0.2329, 0.6403], ["C", "2i", 0.0867, 0.3091, 0.4672], ["C", "2i", 0.0968, 0.169, 0.8229], ["C", "2i", 0.1216, 0.4103, 0.2114], ["C", "2i", 0.2096, 0.7656, 0.6778], ["C", "2i", 0.2413, 0.2668, 0.7339], ["C", "2i", 0.2777, 0.2144, 0.9156], ["C", "2i", 0.328, 0.7593, 0.8487], ["C", "2i", 0.4013, 0.8204, 0.7543], ["H", "2i", 0.0133, 0.6015, 0.9398], ["H", "2i", 0.0275, 0.0139, 0.8064], ["H", "2i", 0.0811, 0.7837, 0.1641], ["H", "2i", 0.1761, 0.1407, 0.9792], ["H", "2i", 0.3206, 0.4982, 0.197], ["H", "2i", 0.3115, 0.4225, 0.7496], ["H", "2i", 0.3411, 0.3686, 0.9361], ["H", "2i", 0.3955, 0.4099, 0.5706], ["H", "2i", 0.4197, 0.2209, 0.7179], ["H", "2i", 0.3996, 0.0905, 0.2604], ["H", "2i", 0.4572, 0.1689, 0.9033], ["H", "2i", 0.4734, 0.8001, 0.9097], ["O", "2i", 0.1598, 0.8668, 0.3664], ["N", "2i", 0.2017, 0.3255, 0.5603], ["N", "2i", 0.2171, 0.3934, 0.3917], ["S", "2i", 0.2467, 0.8257, 0.5547]], "relaxed_in": "r²SCAN+rVV10", "starting_structure": "a measured one from the Crystallography Open Database"}, "values": {"mean_charges_e": {"C": 0.24, "H": 0.07, "O": -1.22, "N": -1.31, "S": 0.35}, "charges_of_unlike_sites_e": {"C1": 0.45, "C2": -0.04, "C3": 1.48, "C4": 1.03, "C5": 0.05, "C6": -0.03, "C7": -0.25, "C8": -0.02, "C9": -0.02, "C10": -0.04, "C11": -0.01, "H1": 0.03, "H2": 0.02, "H3": 0.0, "H4": 0.0, "H5": 0.06, "H6": 0.05, "H7": -0.01, "H8": 0.5, "H9": 0.06, "H10": 0.11, "H11": 0.0, "H12": 0.05, "N1": -1.35, "N2": -1.27}, "mean_basin_volumes_Å3": {"C": 9.0, "H": 6.3, "O": 16.8, "N": 14.2, "S": 22.5}}, "ground_state": {"method": "r²SCAN+rVV10", "program": "our DFT code", "energy_above_hull_meV_per_atom": 149, "magnetic_order": "none"}, "run_times": {"this_property": ["Our DFT code, r²SCAN+rVV10 single point with Bader charges (54 atoms, 96 k-points): 35 s on 16 vCPUs (AMD EPYC)."]}}